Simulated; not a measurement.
{"formula": "Hf3PtAu2Zn3", "space_group": "P-62m", "property": "plasma frequency and Fermi velocity", "method": {"name": "r²SCAN", "program": "The DFT code and BoltzTraP2 26.3.1", "known_error": "In our tests on 28 metals, its plasma frequencies missed the measured ones by 13% in the median and were mostly too high, most of all in the magnets Fe and FeSn, at 1.7 and 2.6 times the measured."}, "notes": ["BoltzTraP2 interpolated the bands from 760 irreducible k-points. The sums over the Fermi surface are at 300 K, without spin–orbit coupling. The plasma frequency is Drude's, unscreened. All electrons are taken to have one mean free path λ, which isn't calculated. Correlations that make electrons heavier are left out."], "values": {"plasma_frequency_eV": 3.42, "rms_fermi_velocity_1e5_m_per_s": 3.74, "resistivity_times_mean_free_path_1e-16_ohm_m2": 17.0, "lowest_plasma_frequency_eV": 1.79, "highest_plasma_frequency_eV": 5.35, "resistivity_times_mean_free_path_along_best_axis_1e-16_ohm_m2": 7.23, "resistivity_times_mean_free_path_along_worst_axis_1e-16_ohm_m2": 52.9}, "structure": {"cell": {"a": 7.099, "c": 3.63}, "sites": [["Hf", "3f", 0.3918, 0, 0], ["Pt", "1a", 0, 0, 0], ["Au", "2d", "1/3", "2/3", 0.5], ["Zn", "3g", 0.7379, 0, 0.5]], "relaxed_in": "r²SCAN", "starting_structure": "a calculated one from the Open Quantum Materials Database"}, "ground_state": {"method": "r²SCAN", "program": "dft", "energy_above_hull_meV_per_atom": 40, "magnetic_order": "none"}, "notes_on_the_results": {"notes": ["The plasma frequency is 1.79 eV in the ab plane and 5.35 along c, with a root mean square of 3.42. On their own k-mesh, these sums have 0.56 states per eV and atom at the Fermi level.", "The resistivity times λ is 52.9 × 10⁻¹⁶ Ω m² in the ab plane and 7.23 along c, with a harmonic mean of 17.0."]}, "run_times": {"this_property": ["r²SCAN single point with band energies (9 atoms, 396 k-points, bands at 56 k-points): 28 s on 4 vCPUs (AMD EPYC).", "r²SCAN single point with band energies, 6 runs (9 atoms, 396 k-points): from 15 s (bands at 140 k-points) to 53 s (bands at 760 k-points) on 16 vCPUs (AMD EPYC), summing to 2.8 min.", "BoltzTraP2, band interpolation and Boltzmann transport, 4 runs (9 atoms, 6 bands): from 5 s (56 irreducible k-points) to 8 s (760 irreducible k-points) on 4 vCPUs (Intel Xeon), summing to 23 s.", "Together these used 48 vCPU-minutes."]}}